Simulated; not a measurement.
{"formula": "Mn7SiO12", "space_group": "I4_1/acd", "property": "relaxed structure and ground state", "method": {"name": "revPBE+D3", "program": "dft", "in_general": "The crystal is relaxed with density functional theory in a plane-wave PAW code, using revPBE+D3, with spin. That is revPBE, a GGA functional, with the D3(BJ) correction for dispersion forces. DFT starts from a learned potential's guess (PET-MAD or PET-OMat) where that lies near the starting structure, and from the starting structure too where the guess goes far. A few collinear magnetic orders are tried wherever a moment survives, and the relaxation keeps the starting symmetry unless such an order lowers it. All this is at 0 K, for perfectly ordered crystals, without zero-point energy, spin–orbit coupling or a Hubbard U."}, "caution": "Some of these results are doubtful; see the notes after them.", "structure": {"origin_choice": 2, "cell": {"a": 9.558, "c": 18.731}, "sites": [["Mn", "8b", 0, 0.25, 0.125], ["Mn", "16c", 0, 0, 0], ["Mn", "16e", 0.0345, 0, 0.25], ["Mn", "16f", 0.2329, 0.4829, 0.125], ["Si", "8a", 0, 0.25, 0.375], ["O", "32g", 0.0703, 0.132, 0.9268], ["O", "32g", 0.0955, 0.098, 0.692], ["O", "32g", 0.1466, 0.0699, 0.056]], "relaxed_in": "revPBE+D3", "starting_structure": "a measured one from the Crystallography Open Database", "before_relaxation": {"space_group": "I4_1/acd", "origin_choice": 2, "cell": {"a": 9.427, "c": 18.695}, "sites": [["Mn", "8b", 0, 0.25, 0.125], ["Mn", "16c", 0, 0, 0], ["Mn", "16e", 0.0337, 0, 0.25], ["Mn", "16f", 0.2326, 0.4826, 0.125], ["Si", "8a", 0, 0.25, 0.375], ["O", "32g", 0.078, 0.134, 0.9254], ["O", "32g", 0.105, 0.1003, 0.6961], ["O", "32g", 0.1452, 0.0734, 0.0568]]}}, "values": {"volume_Å3_per_atom": 10.69, "density_g_per_cm3": 4.69, "formation_energy_eV_per_atom": -1.9, "band_gap_eV": 0.25, "least_direct_gap_eV": 0.25, "magnetic_order": "antiferromagnetic", "net_spin_moment_μB_per_formula_unit": 0.0, "largest_atomic_spin_moment_μB": 3.94}, "measured": ["Measured at an unlisted temperature: a = 9.427 Å and c = 18.695 Å (Miletich et al., Physics and Chemistry of Minerals, 1998; COD 9006542). The relaxed volume is 3.0% larger. In the measured cell, the relaxed fractional coordinates put every atom within 0.12 Å of its measured place."], "notes_on_the_results": {"notes": ["Relaxed Mn₇SiO₁₂: space group I4_1/acd, 80 atoms in the primitive cell, 10.69 Å³ per atom, 4.69 g/cm³", "Neighbours: Mn1 has 8 O (4 at 2.13 and 4 at 2.57 Å). Mn2, Mn3 and Mn4 have 6 O (4 at 1.87 to 2.00 and 2 at 2.32 to 2.34 Å). Si has 4 O at 1.63 Å [SiO₄ tetrahedron]. O1 has 1 Si at 1.63 Å and 3 Mn (1 at 1.98, 1 at 2.32 and 1 at 2.34 Å). O2 has 4 Mn at 1.90 to 2.34 Å. O3 has 4 Mn (3 at 1.87 to 2.00 and 1 at 2.57 Å). The shortest Mn–Mn distance is 3.15 Å and Mn–Si 3.35 Å.", "Formation energy: −1.900 eV per atom, from antiferromagnetic γ-Mn (space group I4/mmm, not its usual form), Si (space group Fd-3m) and O₂ molecules.", "D3's coefficients for Mn aren't steady in this crystal. As its lengths go from 85% to 102%, their change moves D3's energy by 278 meV per atom, by the program s-dftd3. In our tests of HSE06+D3, crystals in which it moved by over 8 meV per atom typically came out 2% larger in volume than in r²SCAN+rVV10, and others 3% smaller. So this cell and its energy may be false.", "Magnetism: antiferromagnetic, with no net moment. Spins are parallel out to 3.15 Å, and opposed in half of the Mn3–Mn4 pairs at 3.23 Å and in half of the Mn2–Mn4 pairs at 3.24 Å. The moments within atomic spheres, whose radii are about 0.4 of each atom's shortest bond and so grow with it, are Mn1 ±3.94; Mn2 ±3.10; Mn3 ±3.23 and ±3.07; Mn4 ±3.20; O1 ±0.08 and 0.00; O2 ±0.03 μB.", "This is the lowest state found from 80 collinear starts. On the structure relaxed from parallel spins, rougher runs with fewer k-points give the states these energies in meV per Mn, by the share of pairs that are opposed: this order (none of Mn1–Mn4 at 3.14 Å, none of Mn2–Mn3 at 3.15 Å, half of Mn2–Mn4 at 3.24 Å, half at 3.48 Å and none of Mn4–Mn4 at 4.72 Å), −15.7; none of Mn1–Mn4 at 3.14 Å, none of Mn2–Mn3 at 3.15 Å, half of Mn2–Mn4 at 3.24 Å, half at 3.48 Å and all of Mn4–Mn4 at 4.72 Å, −14.2; none of Mn1–Mn4 at 3.14 Å, all of Mn2–Mn3 at 3.15 Å, all of Mn2–Mn4 at 3.24 Å, all at 3.48 Å and none of Mn4–Mn4 at 4.72 Å, −12.5; all of Mn1–Mn4 at 3.14 Å, half of Mn2–Mn3 at 3.15 Å, half of Mn2–Mn4 at 3.24 Å, half at 3.48 Å and none of Mn4–Mn4 at 4.72 Å, −4.9; parallel, 0. With each relaxed and with the full k-points, this state lies 22 meV per Mn below parallel spins. The list leaves out further states, from −10.3 up.", "This order shifts atoms by up to 0.04 Å, which is averaged out in the structure above. Before that averaging, half of Mn1 has 8 O (4 at 2.12 to 2.13 and 4 at 2.52 to 2.62 Å) and half has 8 O (4 at 2.12 to 2.13 and 4 at 2.55 to 2.58 Å); Mn2 has 6 O (4 at 1.86 to 1.98 and 2 at 2.33 to 2.35 Å).", "Band gap (revPBE+D3): 0.25 eV, direct, at the zone-boundary point k = (0.5, 0.5, 0). The conduction bands are as low at a point near k = (0.32, 0.32, 0), to within 0.01 eV. Here k is in the reciprocal axes of the conventional cell."], "on_the_method": {"caveats": ["D3's coefficients for Mn aren't steady in this crystal. As its lengths go from 85% to 102%, their change moves D3's energy by 278 meV per atom, by the program s-dftd3. In our tests of HSE06+D3, crystals in which it moved by over 8 meV per atom typically came out 2% larger in volume than in r²SCAN+rVV10, and others 3% smaller. So this cell and its energy may be false.", "D3's coefficients change steeply with this crystal's size, which may have given it a false cell, energy, modulus or magnetic order."]}}, "run_times": {"this_calculation": ["The learned potential PET-OMat, first guess at the structure, which DFT may not use (80 atoms): 14 s on 4 vCPUs (AMD EPYC).", "revPBE+D3 single point, 86 runs (spin-polarised): from 16 s (80 atoms, 16 k-points, light settings) to 2.2 min (80 atoms, 4×4×4 k-mesh) on 16 vCPUs, summing to 58 min.", "revPBE+D3 relaxation, 4 runs (80 atoms, 3×3×3 k-mesh, spin-polarised): from 41 s (6 steps) to 4.6 min (7 steps) on 16 vCPUs, summing to 8.9 min.", "revPBE+D3 single point with band energies, 3 runs (80 atoms, 4×4×4 k-mesh, spin-polarised): from 2.7 min (bands at 17 k-points) to 7.2 min (bands at 11 k-points) on 16 vCPUs, summing to 14 min.", "s-dftd3, D3 dispersion energies at several volumes (80 atoms): 1 s on 4 vCPUs (AMD EPYC).", "Together these used 22 vCPU-hours."]}}